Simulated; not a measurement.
{"what": "the Si 2p and N 1s XPS lines at a defect", "defect": "a vacancy of N", "place": "3.4 Å into the amorphous Si₃N₄ from interface 1, the Ga face, (0001), of GaN under Si₃N₄", "stack": "Si₃N₄ on the polar faces of GaN", "series": ["XPS lines: the N vacancy in a stack of Si₃N₄ on the polar faces of GaN, by its depth at interface 1, the Ga face, (0001), of GaN under Si₃N₄"], "model": "The clean cell has 292 atoms and is 11.5 × 11.5 Å in the plane. It repeats 12 Å of GaN and 11 Å of amorphous Si₃N₄, with no vacuum. In the plane the GaN has r²SCAN's lattice constant (a = 3.184 Å). The film is one small network of about 3.0 g/cm³, which stands in for the glass. 10% of its atoms are H, which its band edges and permittivity leave out. Interface 1 has 13 Ga–N bonds to the film. Interface 2 has seven N–Si bonds to the film, with three threefold N atoms left unbonded to it. Both faces' bonding was chosen by counting electrons, to fill every bond and to offset the crystal's polarisation. In r²SCAN the highest filled level, which lies mostly on N in the film, is 0.4 eV over the channel's valence edge. The cell has one twofold N atom, five fourfold N atoms and one fivefold Si atom. The cell is one of 48 networks that were annealed by switching bonds under a model of springs, with 21 H atoms on chosen sorts of site. The learned potential PET-MAD relaxed the lowest, and r²SCAN chose among eight for a low energy, a clean gap, a small field in the channel and a usual density. The cell was aged until 47 anneals and pushes with PET-MAD proposed nothing that r²SCAN put 0.01 eV lower. r²SCAN then relaxed its atoms and its period. A real interface has many local structures, and this is only one.", "method": "XPS binding energies by ΔSCF in VASP 6.6.1, with plane waves to 420 eV and PAW potentials, in the screened hybrid HSE06, the meta-GGA r²SCAN and the GGA PBEsol, each self-consistent. A binding energy is the total energy with one core electron taken from one atom, less the ground state's, with the atoms held. The valence electrons relax about the hole. The hole is spherical and has no spin, and the other core electrons are frozen, so there are no multiplets, spin–orbit splittings, satellites or widths. The structures were relaxed beforehand in our DFT code's HSE06. The runs have the one k-point (¼, ¼, ¼). The electron leaves the cell, and the hole's periodic images are removed by this study's own solution of Komsa and Pasquarello's model, with the layers' calculated optical permittivities. That leaves a lone hole at its nearest interface, with the thick layer on each side going on for ever, and with any layer of under 8.5 Å between them as it is. No layer has free carriers. The defect has the lowest form that a search found near its site, from starts that were built by rule or proposed by learned potentials. It's named as it was built, and its bonds show what it became. Only a few of the added and near atoms have a hole. Most near ones were picked for a bond to an added atom or for the largest change of their potential in our DFT code, so they aren't typical. Each charge has the spin that a search for lower electronic states found in our DFT code, and keeps it with the hole. Of the charges that stayed at the defect, those given are up to three that HSE06 has lowest as the Fermi level crosses the gap of GaN, with the one at its top, and the neutral one of a bare O vacancy. None under −4 was tried, and those over +4 only for some impurities and added protons. The defect's own images are removed by that model too, with static permittivities, and its cell is lined up with the clean stack at the far atoms. The PAW files are Ga_d, H, N and Si_GW. VASP's warning from BRMIX comes once, as a charged cell's run starts from neutral atoms' densities, and is harmless there. Where mixing didn't settle, a run went on by direct minimisation, and any error from FEXCP is that first try's.", "known_errors": "Against measurements, this study's HSE06 values (r²SCAN's at metals) were off on average by 0.32 eV (28.4%) in 55 shifts of atoms at interfaces or defects (with the right sign in 50 of the 51 of 0.3 eV or more), 0.33 eV (12.1%) in 16 shifts between layers (with the right sign in 16 of the 16 of 0.3 eV or more) and 0.42 eV (42% of a typical shift of 1 eV) in 38 lines counted from another element's or from a metal's Fermi level. Our marks are 25% with nine right signs in ten for each of the first two groups, and 0.5 eV for the third. By those, the first misses. Without GeO₂'s values, whose miss led us to change Ge's PAW file, the first group was 0.29 eV (26.6%) off, and the first misses. 49 more measured values have no calculated one. A measured peak's assignment to a bonding is itself often inferred, and some were measured on another shell, as Ga's and Ge's 3d. Of the shifts in the first two groups, Si's 36 were 0.20 eV (10.8%) off. As a test of the frozen core, HSE06's shifts between gas molecules were set against all-electron ΔSCF in PySCF: Si 2p was, on average over 5 shifts, 0.26 eV (12%) too large; N 1s was, on average over 5 shifts, 0.07 eV (2%) off. In r²SCAN, a cell of twice the area moved six shifts in three clean stacks by up to 0.04 eV (4% of a shift of 1 eV), and a 4 × 4 mesh of k-points by up to 0.01. A shift between two layers includes this model's interface dipole. Its error can only be judged from the band offsets, which have the functional's own error too. In our DFT code's HSE06 its barrier for holes from amorphous Si₃N₄ into GaN, at its (0001) face, is 0.10 eV (23%) over the median of 4 laboratories' measurements, which span 1.6 eV. In our DFT code's HSE06 its barrier for holes from GaN into amorphous Si₃N₄, at its (000-1) face, is 0.51 eV (11% of the latter layer's calculated gap) under the median of 2 laboratories' measurements. Over this study's defects the size checks average 0.02, 0.03 and 0.07 eV at charges 0, ±1 and ±2 (about 9, 3 and 6% of the initial-state changes), though far-reaching forms have none. At ±3 and ±4, where few have one, the correction for the defect's images averages 0.4 eV (25%). No higher charge has one, so those are the least sure. ", "notes": ["An unpaired electron splits the lines of the atoms that it lies on, and the values are of the mean."], "conventions": "A shift is positive where the binding energy is higher, and counts from a layer's mean line in the clean stack: Si 2p from that of the amorphous Si₃N₄ and N 1s from that of the GaN. A mean line is that of the layer's regular inner atoms, with their mean initial state and the mean screening of up to three of them. A shift's initial-state part is that of the core's Kohn–Sham level in the ground state, and its final-state part is the rest, which comes from how the hole is screened. Each binding energy is calculated as a difference from the same line in a gas, and put on an absolute scale by the measured Si 2p at 107.3 eV in SiH₄ (as given in Ozaki, arXiv:1607.05544, 2016) and N 1s at 405.56 eV in NH₃ (as given in Huang, J. Chem. Theory Comput., 20, 7990, 2024). A shift uses no measured value. The valence edge of GaN is its bulk's, at the layer's middle in the clean stack, in each functional's own bands, and a crystal's includes spin–orbit coupling. Its distance from this cell's last filled level is our DFT code's, with r²SCAN's for PBEsol. A measurement from the Fermi level is higher by that level's height over the edge. An IAO charge is an atom's charge in our DFT code's intrinsic atomic orbitals, in HSE06, without the hole. Atoms keep their numbers in the clean stack. A depth counts from the plane that divides two layers, which an interface's own atoms can lie on either side of. Interface 1 is the Ga face, (0001), of GaN under Si₃N₄. Interface 2 is the N face, (000-1), of GaN under Si₃N₄. Added atoms follow the last. A change is an atom's binding energy with the defect, less its own in the clean stack. Places in Å count from the defect's centre, with z across the layers. A size check is what a cell of twice the area, relaxed again, would add to a line's initial-state part, going by the potential at that atom in our DFT code's HSE06. The values don't include it.", "mean_lines_of_the_clean_stack": [{"line": "N 1s", "layer": "GaN", "inner_atoms": 45, "of_which_a_hole_counts_in_the_mean": 1, "shift_eV": "the zero", "N 1s binding energy from the valence edge of GaN, eV": {"HSE06": 395.25, "r²SCAN": 395.7, "PBEsol": 396.15}, "standard_deviation_of_their_initial_state_shifts_in_PBEsol_eV": 0.08, "slope_of_the_layer's_initial_state_shifts_along_z_in_PBEsol_eV_per_nm": -0.04, "part of the line that is screening by the other layers, in the continuum model, eV": 0.02}, {"line": "Si 2p", "layer": "amorphous Si₃N₄", "inner_atoms": 28, "of_which_a_hole_counts_in_the_mean": 3, "shift_eV": "the zero", "Si 2p binding energy from the valence edge of GaN, eV": {"HSE06": 100.07, "r²SCAN": 100.55, "PBEsol": 100.65}, "standard_deviation_of_their_initial_state_shifts_in_PBEsol_eV": 0.45, "slope_of_the_layer's_initial_state_shifts_along_z_in_PBEsol_eV_per_nm": 0.22, "part of the line that is screening by the other layers, in the continuum model, eV": -0.03}, {"line": "N 1s", "layer": "amorphous Si₃N₄", "inner_atoms": 38, "of_which_a_hole_counts_in_the_mean": 3, "shift_eV": {"HSE06": 0.13, "r²SCAN": 0.16, "PBEsol": 0.1}, "N 1s binding energy from the valence edge of GaN, eV": {"HSE06": 395.39, "r²SCAN": 395.87, "PBEsol": 396.26}, "standard_deviation_of_their_initial_state_shifts_in_PBEsol_eV": 0.32, "slope_of_the_layer's_initial_state_shifts_along_z_in_PBEsol_eV_per_nm": 0.22, "part of the line that is screening by the other layers, in the continuum model, eV": -0.03}], "the_same_atoms_in_the_clean_stack": [{"atom": "Si225", "place": "4.4 Å into the amorphous Si₃N₄ from interface 1", "bonds_angstrom": {"N287": 1.705, "N262": 1.717, "N275": 1.749, "N255": 1.761}, "iao_charge": 1.5, "Si 2p shift, eV": {"HSE06": 0.02, "r²SCAN": 0.03, "PBEsol": 0.03}, "parts_of_PBEsol's_shift_eV": {"initial_state": -0.01, "final_state": 0.04}}, {"atom": "N253", "place": "1.2 Å into the amorphous Si₃N₄ from interface 1", "bonds_angstrom": {"Si211": 1.72, "Si198": 1.724, "Ga149": 1.901}, "bond_angles_degrees": [111, 111, 116], "iao_charge": -1.07, "N 1s shift, eV": {"HSE06": -0.52, "r²SCAN": -0.48, "PBEsol": -0.53}, "parts_of_PBEsol's_shift_eV": {"initial_state": -1.15, "final_state": 0.62}}], "with_the_defect": [{"charge": "+1", "net_spin_moment_mu_B": 0, "Fermi levels at which our DFT code's HSE06 has it lowest of the charges that stayed at the defect, in eV over the valence edge of GaN where that layer comes nearest, in a gap of 3.21 eV": [0.0, 2.74], "place": "3.4 Å into the amorphous Si₃N₄ from interface 1", "atoms_with_a_hole": [{"atom": "Si225", "which": "1.6 Å from the defect's centre", "place": "4.4 Å into the amorphous Si₃N₄ from interface 1", "bonds_angstrom": {"N287": 1.708, "N255": 1.752, "N275": 1.786}, "bond_angles_degrees": [99, 100, 113], "iao_charge": 1.13, "Si 2p shift, eV": {"HSE06": 0.16, "r²SCAN": 0.08, "PBEsol": 0.11}, "parts_of_PBEsol's_shift_eV": {"initial_state": 0.65, "final_state": -0.54}, "change_eV": {"HSE06": 0.15, "r²SCAN": 0.05, "PBEsol": 0.08}, "parts_of_PBEsol's_change_eV": {"initial_state": 0.66, "final_state": -0.58}, "size_check_eV": 0.03}, {"atom": "N253", "which": "2.7 Å from the defect's centre", "place": "1.2 Å into the amorphous Si₃N₄ from interface 1", "bonds_angstrom": {"Si198": 1.671, "Si211": 1.741, "Ga149": 1.97}, "bond_angles_degrees": [100, 109, 120], "iao_charge": -1.05, "N 1s shift, eV": {"HSE06": 0.44, "r²SCAN": 0.43, "PBEsol": 0.31}, "parts_of_PBEsol's_shift_eV": {"initial_state": -0.17, "final_state": 0.48}, "change_eV": {"HSE06": 0.97, "r²SCAN": 0.91, "PBEsol": 0.84}, "parts_of_PBEsol's_change_eV": {"initial_state": 0.98, "final_state": -0.14}, "size_check_eV": 0.03}], "near_atoms_angstrom": {"Si202": [-1.28, 0.73, 0.61], "Si225": [1.22, -0.18, 1.05], "Si198": [-0.11, -0.57, -2.08], "N253": [1.47, -0.04, -2.21], "N284": [-2.65, -0.22, 0.07], "N275": [2.52, -1.02, 0.16], "N238": [-1.48, 0.39, -2.27], "N287": [0.87, -1.39, 2.21], "N247": [-1.36, 0.92, 2.32], "H170": [0.57, -2.76, 0.48], "N289": [-1.78, 2.3, 0.07], "N255": [1.83, 1.09, 2.1], "H166": [-1.7, -1.8, 2.02], "N243": [-0.42, -2.19, -2.3], "Si211": [2.76, -1.02, -1.57], "Si200": [-2.96, -0.28, -1.63], "H156": [0.89, 3.11, -1.38]}, "PBEsol's initial-state changes of the near atoms' lines, with no hole, eV": {"Si202 2p": 0.79, "Si225 2p": 0.66, "Si198 2p": 0.94, "N253 1s": 0.98, "N284 1s": 0.64, "N275 1s": 0.54, "N238 1s": 0.85, "N287 1s": 0.44, "N247 1s": 0.35, "N289 1s": 0.48, "N255 1s": 0.29, "N243 1s": 0.8, "Si211 2p": 0.52, "Si200 2p": 0.49}}, {"charge": "0", "net_spin_moment_mu_B": 1, "hirshfeld_spins_in_dft's_HSE06": {"Si198": 0.27, "Si225": 0.26}, "Fermi levels at which our DFT code's HSE06 has it lowest of the charges that stayed at the defect, in eV over the valence edge of GaN where that layer comes nearest, in a gap of 3.21 eV": [2.74, 3.13], "place": "3.4 Å into the amorphous Si₃N₄ from interface 1", "atoms_with_a_hole": [{"atom": "Si225", "which": "1.7 Å from the defect's centre", "place": "4.5 Å into the amorphous Si₃N₄ from interface 1", "bonds_angstrom": {"N287": 1.725, "N255": 1.763, "N275": 1.797}, "bond_angles_degrees": [97, 100, 113], "iao_charge": 1.06, "Si 2p shift, eV": {"HSE06": -0.8, "r²SCAN": -0.84, "PBEsol": -0.77}, "parts_of_PBEsol's_shift_eV": {"initial_state": -0.1, "final_state": -0.67}, "change_eV": {"HSE06": -0.82, "r²SCAN": -0.87, "PBEsol": -0.8}, "parts_of_PBEsol's_change_eV": {"initial_state": -0.09, "final_state": -0.71}, "size_check_eV": 0.05}, {"atom": "N253", "which": "2.6 Å from the defect's centre", "place": "1.2 Å into the amorphous Si₃N₄ from interface 1", "bonds_angstrom": {"Si198": 1.731, "Si211": 1.732, "Ga149": 1.94}, "bond_angles_degrees": [107, 109, 118], "iao_charge": -1.05, "N 1s shift, eV": {"HSE06": -0.35, "r²SCAN": -0.32, "PBEsol": -0.38}, "parts_of_PBEsol's_shift_eV": {"initial_state": -0.8, "final_state": 0.42}, "change_eV": {"HSE06": 0.17, "r²SCAN": 0.16, "PBEsol": 0.15}, "parts_of_PBEsol's_change_eV": {"initial_state": 0.36, "final_state": -0.21}, "size_check_eV": -0.02}], "near_atoms_angstrom": {"Si202": [-1.23, 0.64, 0.51], "Si225": [1.31, -0.1, 1.11], "Si198": [-0.21, -0.51, -1.75], "N253": [1.4, -0.03, -2.16], "N284": [-2.7, -0.22, 0.04], "N275": [2.56, -1.01, 0.19], "N287": [0.92, -1.35, 2.23], "N247": [-1.33, 0.89, 2.27], "N238": [-1.56, 0.41, -2.33], "H170": [0.59, -2.73, 0.49], "N289": [-1.76, 2.27, 0.05], "H166": [-1.66, -1.79, 2.0], "N243": [-0.45, -2.15, -2.27], "N255": [2.0, 1.1, 2.2], "Si211": [2.72, -0.99, -1.55], "Si200": [-3.01, -0.26, -1.66], "H156": [0.88, 3.1, -1.38]}, "PBEsol's initial-state changes of the near atoms' lines, with no hole, eV": {"Si202 2p": 0.46, "Si225 2p": -0.09, "Si198 2p": -0.09, "N253 1s": 0.36, "N284 1s": 0.09, "N275 1s": 0.13, "N287 1s": 0.09, "N247 1s": 0.1, "N238 1s": 0.05, "N289 1s": 0.15, "N243 1s": 0.14, "N255 1s": -0.15, "Si211 2p": 0.08, "Si200 2p": -0.04}}, {"charge": "−1", "net_spin_moment_mu_B": 0, "Fermi levels at which our DFT code's HSE06 has it lowest of the charges that stayed at the defect, in eV over the valence edge of GaN where that layer comes nearest, in a gap of 3.21 eV": [3.14, 3.21], "place": "3.4 Å into the amorphous Si₃N₄ from interface 1", "new_bonds_angstrom": {"Si198–Si202": 2.48, "Si202–Si225": 2.58}, "atoms_with_a_hole": [{"atom": "Si225", "which": "1.7 Å from the defect's centre", "place": "4.5 Å into the amorphous Si₃N₄ from interface 1", "bonds_angstrom": {"N287": 1.761, "N255": 1.795, "N275": 1.852, "Si202": 2.58}, "iao_charge": 0.88, "Si 2p shift, eV": {"HSE06": -1.9, "r²SCAN": -1.91, "PBEsol": -1.71}, "parts_of_PBEsol's_shift_eV": {"initial_state": -1.18, "final_state": -0.53}, "change_eV": {"HSE06": -1.92, "r²SCAN": -1.93, "PBEsol": -1.74}, "parts_of_PBEsol's_change_eV": {"initial_state": -1.17, "final_state": -0.57}, "size_check_eV": 0.0}, {"atom": "N253", "which": "2.5 Å from the defect's centre", "place": "1.2 Å into the amorphous Si₃N₄ from interface 1", "bonds_angstrom": {"Si211": 1.731, "Si198": 1.771, "Ga149": 1.923}, "bond_angles_degrees": [107, 111, 119], "iao_charge": -1.04, "N 1s shift, eV": {"HSE06": -0.9, "r²SCAN": -0.85, "PBEsol": -0.86}, "parts_of_PBEsol's_shift_eV": {"initial_state": -1.27, "final_state": 0.41}, "change_eV": {"HSE06": -0.38, "r²SCAN": -0.36, "PBEsol": -0.33}, "parts_of_PBEsol's_change_eV": {"initial_state": -0.11, "final_state": -0.22}, "size_check_eV": -0.02}], "near_atoms_angstrom": {"Si202": [-1.11, 0.56, 0.43], "Si225": [1.31, 0.0, 1.14], "Si198": [-0.29, -0.48, -1.66], "N253": [1.35, -0.03, -2.14], "N284": [-2.73, -0.22, 0.02], "N247": [-1.33, 0.86, 2.25], "N275": [2.57, -0.98, 0.21], "N287": [0.96, -1.32, 2.25], "H170": [0.61, -2.7, 0.49], "N289": [-1.72, 2.23, 0.04], "N238": [-1.62, 0.4, -2.39], "H166": [-1.63, -1.78, 2.0], "N243": [-0.48, -2.14, -2.26], "Si211": [2.68, -0.96, -1.53], "N255": [2.13, 1.1, 2.29], "Si200": [-3.03, -0.25, -1.67], "Si165": [-0.49, -1.82, 2.94]}, "PBEsol's initial-state changes of the near atoms' lines, with no hole, eV": {"Si202 2p": -0.2, "Si225 2p": -1.17, "Si198 2p": -1.03, "N253 1s": -0.11, "N284 1s": -0.61, "N247 1s": -0.41, "N275 1s": -0.41, "N287 1s": -0.41, "N289 1s": -0.25, "N238 1s": -0.64, "N243 1s": -0.34, "Si211 2p": -0.33, "N255 1s": -0.73, "Si200 2p": -0.56, "Si165 2p": -0.39}}], "agreement_of_the_functionals_on_the_changes": {"margin": 0.1, "all methods": {"on_each_atom's_sign": {"agree": 5, "disagree": 0, "too_close_to_tell": 1}, "on_each_pair's_order": {"agree": 14, "disagree": 0, "too_close_to_tell": 1}}, "r²SCAN against HSE06": {"on_each_atom's_sign": {"agree": 5, "disagree": 0, "too_close_to_tell": 1}, "on_each_pair's_order": {"agree": 14, "disagree": 0, "too_close_to_tell": 1}, "mean_difference": -0.035, "mean_absolute_difference_as_percent_of_the_mean_size": 5.7, "mean_absolute_difference_in_changes_between_atoms_as_percent_of_their_mean_size": 4.4}, "PBEsol against HSE06": {"on_each_atom's_sign": {"agree": 5, "disagree": 0, "too_close_to_tell": 1}, "on_each_pair's_order": {"agree": 14, "disagree": 0, "too_close_to_tell": 1}, "mean_difference": 0.005, "mean_absolute_difference_as_percent_of_the_mean_size": 10.7, "mean_absolute_difference_in_changes_between_atoms_as_percent_of_their_mean_size": 10.9}}, "median minutes for one hole on 32 CPUs, with each functional starting from the last one's orbitals": {"PBEsol": 5.4, "r²SCAN": 6.2, "HSE06": 48.3}, "run_times": ["single points of the ground state in VASP, in PBEsol, then r²SCAN, then HSE06, 4 runs (291 to 292 atoms): 4,457 to 8,676 s each on 32 vCPUs (AMD EPYC, Intel Xeon).", "single points with a core hole in VASP, in PBEsol, then r²SCAN, then HSE06, 15 runs (291 to 292 atoms): 1,924 to 7,767 s each on 32 vCPUs (AMD EPYC, Intel Xeon).", "single points with a core hole in VASP, in PBEsol, then r²SCAN, 2 runs (291 atoms): 598 to 1,185 s each on 32 vCPUs (AMD EPYC)."]}